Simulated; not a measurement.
{"formula": "Na3Ca2NbO6", "space_group": "Fddd", "property": "spin–orbit splittings at the band edges", "method": {"name": "r²SCAN with spin–orbit coupling", "program": "dft", "known_error": "In our tests on 11 semiconductors with no atom heavier than tellurium, r²SCAN's split-off energies were typically 5% under the measured ones (in Carrier and Wei, arXiv:cond-mat/0403409), while its gaps are usually too narrow, and its spin splittings have had only one test against measurement (Sakano et al., arXiv:1205.3005)."}, "notes": ["The bands, and so the gap, were made self-consistent with spin–orbit coupling, with no atom moved.", "The crystal has an inversion, which with time reversal keeps every level twofold, so no band's spins are split.", "Coordinates of k are in the reciprocal axes of the conventional cell.", "The remaining notes are on the crystal's structure and ground state.", "In a wide-gap oxide of Ti, V, Nb, Ta, Mo or W, the gap in r²SCAN is typically 0 to 15% below the measured edge of absorption, by our tests."], "structure": {"origin_choice": 2, "cell": {"a": 6.573, "b": 9.45, "c": 19.595}, "sites": [["Na", "8a", 0.125, 0.125, 0.125], ["Na", "16g", 0.125, 0.125, 0.2885], ["Ca", "16g", 0.125, 0.125, 0.4557], ["Nb", "8b", 0.125, 0.125, 0.625], ["O", "16f", 0.125, 0.412, 0.125], ["O", "32h", 0.0911, 0.3711, 0.8012]], "relaxed_in": "r²SCAN", "starting_structure": "a guess, made by putting other elements into another crystal's structure, and relaxing or resizing it with learned potentials"}, "values": {"r²SCAN_gap_without_the_coupling_eV": 4.23, "r²SCAN_gap_with_the_coupling_eV": 4.23, "valence_top_at": "zone-boundary point k = (0, 1, 1)", "conduction_bottom_at": "Γ", "valence_spin_splitting_meV": 0, "valence_spin_splitting_coefficient_α_eV_Å": 0, "conduction_spin_splitting_meV": 0, "conduction_spin_splitting_coefficient_α_eV_Å": 0}, "ground_state": {"method": "r²SCAN", "program": "dft", "energy_above_hull_meV_per_atom": 0, "magnetic_order": "none"}, "notes_on_the_results": {"notes": ["Without the coupling, neither edge is a threefold level that lies clear of the other bands, so no split-off energy is given."]}, "run_times": {"this_property": ["r²SCAN+SOC single point with band energies (24 atoms, 32 k-points, with a search for the band edges over many further k-points): 15 s on 16 vCPUs (Intel Xeon)."]}}